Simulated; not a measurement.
{"formula": "SrCrHO2", "space_group": "P4/mmm", "property": "band gap", "method": {"name": "HSE06, without phonons or spin–orbit coupling", "program": "dft", "known_error": "In our tests on 44 magnetic insulators of 3d metals, HSE06 missed the measured gap, mostly an edge of absorption, by 0.7 eV on average, and was usually too wide."}, "notes": ["Whether the gap is direct is judged in the zone of the magnetic cell, which is twice as large as the crystal's primitive cell and folds its bands.", "Excitations within a partly filled d shell can absorb light far below this gap.", "The remaining notes are on the crystal's structure and ground state.", "r²SCAN can choose the wrong magnetic order, or give one to a crystal that really has none."], "values": {"band_gap_eV": 2.69, "gap_type": "direct", "least_direct_gap_eV": 2.69}, "structure": {"cell": {"a": 3.928, "c": 3.55}, "sites": [["Sr", "1a", 0, 0, 0], ["Cr", "1d", 0.5, 0.5, 0.5], ["O", "2e", 0, 0.5, 0.5], ["H", "1c", 0.5, 0.5, 0]], "relaxed_in": "r²SCAN", "starting_structure": "a calculated one from the Materials Project"}, "ground_state": {"method": "r²SCAN", "program": "dft", "energy_above_hull_meV_per_atom": 0, "band_gap_eV": 0.85, "magnetic_order": "antiferromagnetic"}, "run_times": {"this_property": ["HSE06 single point with band energies (10 atoms, 75 k-points, bands at 4 k-points, spin-polarised): 12 s on 16 vCPUs (AMD EPYC)."]}}